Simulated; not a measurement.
{"material": "amorphous Hf₇₆Zr₁₇Y₇ oxynitride with 47% N", "family": "amorphous high-κ oxides", "design": {"base": "Hf", "second": "Zr", "second_percent": 17, "third": "Y", "third_percent": 7, "fourth": null, "fourth_percent": 0, "nitrogen": 47}, "nominal_atomic_percent": {"Hf": 29.33, "N": 28.86, "O": 32.55, "Y": 2.7, "Zr": 6.56}, "method": "One cell of this glass, which learned potentials quenched from the melt and DFT then relaxed. One cell's values scatter about the glass's. Springs kept the hot anions from pairing. So fast a quench leaves more disorder than a real glass has, and the composition may really crystallise or unmix. VASP then calculated the cells in r²SCAN+rVV10 at one k-point, without spin. A learned potential proposes how the ions follow a strain or a field, and directions in which it slides are pinned. That can leave one cell's modulus a fifth too high. The moduli are Voigt's averages, an upper bound. Neighbours are counted within 1.32 times the cation's usual distance to its three nearest anions, and their means are over the cations. The mean bond length averages each kind of bond's median. The formation energy is from the elements' crystals and molecules, with no correction. The electrons' responses are plain r²SCAN's. The spectrum is of independent electrons on a finer mesh, with the empty bands raised by HSE06's shift. Tauc's line is fitted where α is 30,000 to 200,000 per cm, and no gap is given where it ends well below the cells' lowest transitions. The index is at 633 nm, from ε∞ in a finite field, with that spectrum's dispersion.", "check_against_measurements": {"summary": "Against measurements on dense films and bulk glasses of oxides and oxynitrides, this method's mean error, and its root-mean-square error in a change, were: density 1% low and 5% (45 cases); Young's modulus 18% low and 21% (29 cases); index 1% high and 3% (34 cases); dielectric constant κ 3% low and 37% (76 cases); Tauc gap 13% low and 23% (31 cases, and 1 with no value). Over amorphous materials of all sorts, they were 1% high and 2% for 50 bond lengths, and 1% high and 13% for 53 coordination numbers. No formation energy or thermal conductivity was compared.", "properties": {"density": {"bar": "met", "least_change_taken_as_resolved": "12%"}, "Young's modulus": {"bar": "missed, with an error in a change of 21% (23% among films), against a bar of 11% and 64% for predicting no change", "least_change_taken_as_resolved": "26%"}, "refractive index": {"bar": "missed, with an error in a change of 4.1% among films, against a bar of 3.5% and 19% for predicting no change", "least_change_taken_as_resolved": "7%"}, "dielectric constant κ": {"bar": "missed, with an error in a change of 37% (45% among films), against a bar of 15% and 90% for predicting no change", "least_change_taken_as_resolved": "57%"}, "Tauc gap": {"bar": "missed, with an error in a change of 23%, against a bar of 9% and 39% for predicting no change", "least_change_taken_as_resolved": "26%"}, "mean bond length": {"bar": "missed, with an error in a change of 2.7% among films, against a bar of 2% and 22% for predicting no change", "least_change_taken_as_resolved": "4%"}, "mean coordination number": {"bar": "missed, with an error in a change of 13% (15% among films), against a bar of 10% and 69% for predicting no change", "least_change_taken_as_resolved": "17%"}}}, "atoms_in_the_cell": {"Hf": 30, "N": 29, "O": 33, "Y": 3, "Zr": 6}, "density_g_per_cm3": 9.026, "youngs_modulus_gpa": 155.288, "mean_coordination": 5.949, "mean_bond_length_angstrom": 2.152, "formation_energy_ev_per_atom": -2.762, "static_dielectric_constant": 25.762, "refractive_index": 2.462, "tauc_gap_ev": 3.165, "bulk_modulus_gpa": 143.079, "shear_modulus_gpa": 58.861, "electronic_dielectric_constant": 5.685, "hse06_gap_between_levels_at_gamma_ev": 3.291, "failures": [], "structure_from_the_learned_potential": {"cubic_cell_side_angstrom": 10.917, "positions_angstrom": {"Hf": [[7.227, 8.876, 2.823], [0.062, 0.503, 5.827], [8.296, 2.544, 8.009], [5.009, 0.587, 2.852], [0.177, 3.618, 5.598], [1.885, 0.844, 3.117], [0.689, 0.319, 10.803], [5.935, 9.871, 6.31], [7.542, 1.429, 5.024], [1.319, 6.207, 0.442], [7.766, 5.242, 9.643], [6.57, 0.404, 0.151], [3.151, 0.091, 8.672], [10.868, 8.768, 3.01], [9.512, 6.013, 2.377], [5.92, 4.76, 7.101], [10.525, 5.712, 8.211], [8.639, 10.417, 8.547], [5.449, 7.243, 4.803], [2.846, 5.096, 6.53], [6.502, 7.993, 9.114], [8.27, 4.55, 4.847], [6.405, 5.882, 1.491], [9.563, 3.023, 0.142], [0.872, 2.492, 8.429], [4.01, 6.38, 9.919], [3.612, 1.725, 6.156], [7.017, 2.996, 2.038], [0.81, 3.687, 2.604], [0.16, 6.619, 5.193]], "N": [[0.118, 2.089, 1.35], [5.927, 6.252, 10.487], [4.335, 3.651, 6.168], [6.977, 6.355, 8.017], [2.114, 9.852, 10.116], [7.893, 4.35, 0.629], [4.627, 0.37, 7.186], [2.216, 1.692, 9.791], [3.055, 7.424, 0.741], [9.138, 6.829, 9.694], [10.288, 9.76, 9.899], [10.388, 4.792, 3.848], [10.508, 7.493, 7.059], [9.48, 3.988, 9.093], [1.179, 4.352, 7.52], [0.417, 2.019, 4.103], [8.277, 1.554, 1.15], [1.465, 7.697, 3.901], [5.496, 1.819, 1.188], [9.607, 7.453, 4.018], [3.527, 1.164, 4.25], [10.802, 7.495, 1.383], [9.683, 5.121, 6.273], [6.99, 8.57, 4.814], [6.706, 5.724, 5.446], [5.936, 10.008, 1.67], [4.602, 8.368, 6.295], [7.356, 9.137, 7.637], [1.743, 1.381, 6.973]], "O": [[2.647, 2.739, 2.28], [10.356, 1.561, 9.62], [10.288, 10.265, 7.306], [8.505, 2.654, 3.651], [6.727, 3.666, 8.641], [10.695, 4.724, 1.01], [6.241, 0.036, 4.472], [1.083, 6.831, 9.382], [7.702, 5.123, 2.993], [3.251, 0.014, 1.74], [3.892, 5.894, 4.391], [9.001, 9.804, 2.308], [3.854, 8.74, 3.803], [4.182, 5.626, 8.02], [1.928, 4.231, 4.821], [5.6, 7.267, 2.694], [2.062, 6.929, 6.283], [7.435, 3.197, 6.186], [7.854, 0.761, 6.911], [4.75, 0.017, 10.071], [4.537, 8.335, 9.481], [2.111, 9.596, 7.389], [7.563, 9.436, 10.286], [10.129, 2.237, 6.85], [1.999, 5.364, 2.236], [1.16, 10.259, 4.551], [5.169, 4.381, 1.916], [9.244, 0.346, 4.625], [2.823, 4.828, 10.56], [7.714, 1.135, 9.393], [5.978, 2.441, 3.784], [7.984, 7.361, 1.581], [0.508, 10.539, 1.93]], "Y": [[3.603, 2.841, 0.325], [4.089, 3.759, 3.785], [8.244, 7.43, 6.352]], "Zr": [[0.611, 8.751, 8.453], [3.754, 9.444, 0.342], [3.114, 7.067, 2.852], [2.693, 8.737, 5.53], [9.278, 8.312, 0.083], [9.663, 0.968, 2.601]]}}, "structure_relaxed_by_dft": {"cubic_cell_side_angstrom": 10.933, "positions_angstrom": {"Hf": [[7.257, 8.876, 2.826], [0.051, 0.488, 5.846], [8.304, 2.548, 8.011], [5.024, 0.583, 2.871], [0.176, 3.602, 5.588], [1.898, 0.833, 3.139], [0.696, 0.3, 10.825], [5.949, 9.898, 6.33], [7.544, 1.441, 5.047], [1.317, 6.216, 0.44], [7.783, 5.245, 9.656], [6.581, 0.412, 0.147], [3.174, 0.096, 8.701], [10.89, 8.774, 2.994], [9.511, 5.983, 2.333], [5.938, 4.757, 7.11], [10.54, 5.708, 8.2], [8.649, 10.436, 8.559], [5.456, 7.283, 4.807], [2.855, 5.132, 6.53], [6.54, 8.0, 9.156], [8.264, 4.565, 4.852], [6.405, 5.897, 1.489], [9.575, 2.994, 0.136], [0.873, 2.511, 8.446], [4.009, 6.393, 9.924], [3.6, 1.733, 6.17], [7.032, 3.016, 2.054], [0.815, 3.699, 2.597], [0.137, 6.609, 5.16]], "N": [[0.104, 2.098, 1.354], [5.933, 6.239, 10.487], [4.334, 3.662, 6.174], [6.999, 6.352, 8.033], [2.129, 9.858, 10.133], [7.923, 4.369, 0.646], [4.636, 0.386, 7.195], [2.22, 1.681, 9.803], [3.058, 7.431, 0.744], [9.127, 6.856, 9.714], [10.326, 9.773, 9.905], [10.399, 4.809, 3.828], [10.518, 7.492, 7.055], [9.502, 3.986, 9.104], [1.174, 4.363, 7.499], [0.411, 2.021, 4.111], [8.29, 1.571, 1.17], [1.465, 7.716, 3.904], [5.512, 1.816, 1.21], [9.614, 7.47, 4.001], [3.533, 1.161, 4.265], [10.811, 7.489, 1.382], [9.691, 5.118, 6.28], [7.0, 8.596, 4.824], [6.718, 5.739, 5.463], [5.962, 10.028, 1.68], [4.606, 8.398, 6.317], [7.358, 9.151, 7.663], [1.727, 1.387, 6.987]], "O": [[2.646, 2.737, 2.295], [10.393, 1.555, 9.642], [10.28, 10.257, 7.31], [8.511, 2.65, 3.664], [6.749, 3.67, 8.653], [10.717, 4.73, 0.999], [6.254, 0.041, 4.489], [1.079, 6.821, 9.385], [7.699, 5.129, 2.995], [3.259, 0.016, 1.76], [3.905, 5.902, 4.41], [9.018, 9.829, 2.301], [3.87, 8.746, 3.822], [4.191, 5.648, 8.012], [1.913, 4.27, 4.82], [5.619, 7.289, 2.702], [2.055, 6.954, 6.271], [7.443, 3.211, 6.191], [7.855, 0.758, 6.932], [4.766, 0.019, 10.089], [4.574, 8.345, 9.526], [2.108, 9.621, 7.408], [7.585, 9.471, 10.301], [10.142, 2.232, 6.852], [2.012, 5.37, 2.231], [1.167, 10.283, 4.565], [5.18, 4.386, 1.926], [9.253, 0.351, 4.645], [2.829, 4.835, 10.571], [7.753, 1.158, 9.422], [5.991, 2.44, 3.796], [7.99, 7.369, 1.566], [0.507, 10.558, 1.929]], "Y": [[3.619, 2.841, 0.337], [4.084, 3.766, 3.794], [8.25, 7.44, 6.373]], "Zr": [[0.611, 8.75, 8.452], [3.761, 9.455, 0.363], [3.114, 7.07, 2.864], [2.686, 8.768, 5.547], [9.303, 8.334, 0.082], [9.671, 0.97, 2.618]]}}, "run_times": ["melt and quench on the learned potential PET-MAD-S 1.6, 6 runs (96 to 101 atoms): 3,582 to 5,004 s each on 4 vCPUs (AMD EPYC, Intel Xeon).", "r²SCAN+rVV10 relaxation in VASP, 6 runs (96 to 101 atoms): 315 to 634 s each on 16 vCPUs (AMD EPYC, Intel Xeon).", "r²SCAN response to a field in VASP, 4 runs (96 to 101 atoms): 1,114 to 1,553 s each on 16 vCPUs (AMD EPYC, Intel Xeon).", "r²SCAN+rVV10 force constants in VASP, 4 runs (96 to 101 atoms): 500 to 1,083 s each on 16 vCPUs (AMD EPYC, Intel Xeon).", "r²SCAN+rVV10 elastic constants in VASP, 6 runs (96 to 101 atoms): 912 to 1,495 s each on 16 vCPUs (AMD EPYC, Intel Xeon).", "HSE06 levels in VASP, 4 runs (96 to 101 atoms): 205 to 268 s each on 16 vCPUs (AMD EPYC, Intel Xeon).", "r²SCAN optical spectrum in VASP, 4 runs (96 to 101 atoms): 515 to 850 s each on 16 vCPUs (AMD EPYC, Intel Xeon)."]}